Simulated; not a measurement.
{"formula": "Sr(H2PO4)2", "space_group": "P1", "property": "electric field gradients and quadrupole couplings", "method": {"name": "r²SCAN+rVV10", "program": "dft", "known_error": "In our tests on 74 crystals, 83 quadrupole couplings of various elements lay typically 10% from the measured ones, and within 25% four times in five, though small ones can be far off."}, "notes": ["The gradients are for atoms at rest. Vzz is the tensor's principal value of largest size. A coupling is the size of eQVzz/h, for the isotope's tabulated quadrupole moment Q (Stone, IAEA, INDC(NDS)-0833, 2021). A site's number counts its element's sites in the structure's order.", "Our tests had no ²H. Where water or a CH₃, NH₃ or NH₄ group turns, a measured coupling is an average, and can be far smaller.", "The remaining notes are on the crystal's structure and ground state.", "The gap in r²SCAN+rVV10 is typically 20 to 30% too narrow, by our tests."], "caution": "Some of these results are doubtful; see the notes after them.", "structure": {"cell": {"a": 5.755, "b": 7.629, "c": 8.209, "alpha": 108.67, "beta": 109.47, "gamma": 94.44}, "sites": [["Sr", "1a", 0, 0, 0], ["Sr", "1a", 0.3603, 0.6051, 0.8311], ["H", "1a", 0.04, 0.1701, 0.6454], ["H", "1a", 0.2023, 0.8244, 0.4341], ["H", "1a", 0.3289, 0.435, 0.1909], ["H", "1a", 0.4263, 0.2847, 0.4232], ["H", "1a", 0.6069, 0.9786, 0.486], ["H", "1a", 0.6953, 0.3234, 0.925], ["H", "1a", 0.7711, 0.6207, 0.347], ["H", "1a", 0.9369, 0.3185, 0.4085], ["P", "1a", 0.017, 0.5701, 0.1187], ["P", "1a", 0.3569, 0.0396, 0.725], ["P", "1a", 0.6744, 0.0472, 0.2666], ["P", "1a", 0.69, 0.5555, 0.5648], ["O", "1a", 0.0242, 0.6556, 0.3149], ["O", "1a", 0.1346, 0.7049, 0.0552], ["O", "1a", 0.1533, 0.393, 0.1008], ["O", "1a", 0.2159, 0.2137, 0.7345], ["O", "1a", 0.2291, 0.9011, 0.7792], ["O", "1a", 0.3383, 0.9499, 0.52], ["O", "1a", 0.4384, 0.1268, 0.2399], ["O", "1a", 0.4531, 0.4058, 0.5291], ["O", "1a", 0.6172, 0.5886, 0.374], ["O", "1a", 0.6303, 0.1306, 0.8471], ["O", "1a", 0.6708, 0.878, 0.109], ["O", "1a", 0.6924, 0.7249, 0.7219], ["O", "1a", 0.7393, 0.4735, 0.9827], ["O", "1a", 0.7554, 0.0145, 0.4585], ["O", "1a", 0.909, 0.1981, 0.3014], ["O", "1a", 0.9248, 0.4738, 0.5943]], "relaxed_in": "r²SCAN+rVV10", "starting_structure": "a guess, made by putting other elements into another crystal's structure, and relaxing or resizing it with learned potentials"}, "values": {"sites": {"Sr1": {"Vzz_1e21_V_per_m2": -5.08, "asymmetry": 0.92, "isotope": "87Sr", "quadrupole_coupling_size_MHz": 37.5, "highest_NQR_line_MHz": 5.79}, "Sr2": {"Vzz_1e21_V_per_m2": -5.05, "asymmetry": 1.0, "isotope": "87Sr", "quadrupole_coupling_size_MHz": 37.3, "highest_NQR_line_MHz": 5.68}, "H1": {"Vzz_1e21_V_per_m2": 3.36, "asymmetry": 0.09, "isotope": "2H", "quadrupole_coupling_size_MHz": 0.232, "highest_NQR_line_MHz": 0.179}, "H2": {"Vzz_1e21_V_per_m2": 1.51, "asymmetry": 0.23, "isotope": "2H", "quadrupole_coupling_size_MHz": 0.105, "highest_NQR_line_MHz": 0.084}, "H3": {"Vzz_1e21_V_per_m2": 3.34, "asymmetry": 0.09, "isotope": "2H", "quadrupole_coupling_size_MHz": 0.231, "highest_NQR_line_MHz": 0.178}, "H4": {"Vzz_1e21_V_per_m2": 2.63, "asymmetry": 0.1, "isotope": "2H", "quadrupole_coupling_size_MHz": 0.182, "highest_NQR_line_MHz": 0.141}, "H5": {"Vzz_1e21_V_per_m2": 2.95, "asymmetry": 0.12, "isotope": "2H", "quadrupole_coupling_size_MHz": 0.204, "highest_NQR_line_MHz": 0.159}, "H6": {"Vzz_1e21_V_per_m2": 1.4, "asymmetry": 0.31, "isotope": "2H", "quadrupole_coupling_size_MHz": 0.097, "highest_NQR_line_MHz": 0.08}, "H7": {"Vzz_1e21_V_per_m2": 2.4, "asymmetry": 0.14, "isotope": "2H", "quadrupole_coupling_size_MHz": 0.166, "highest_NQR_line_MHz": 0.13}, "H8": {"Vzz_1e21_V_per_m2": 2.62, "asymmetry": 0.1, "isotope": "2H", "quadrupole_coupling_size_MHz": 0.181, "highest_NQR_line_MHz": 0.14}, "P1": {"Vzz_1e21_V_per_m2": -4.25, "asymmetry": 0.95}, "P2": {"Vzz_1e21_V_per_m2": -3.91, "asymmetry": 0.99}, "P3": {"Vzz_1e21_V_per_m2": -4.76, "asymmetry": 0.61}, "P4": {"Vzz_1e21_V_per_m2": -4.63, "asymmetry": 0.59}, "O1": {"Vzz_1e21_V_per_m2": 8.4, "asymmetry": 0.52, "Vzz_axis": "towards a neighbouring P", "isotope": "17O", "quadrupole_coupling_size_MHz": 5.2, "highest_NQR_line_MHz": 1.49}, "O2": {"Vzz_1e21_V_per_m2": 8.19, "asymmetry": 0.15, "Vzz_axis": "towards a neighbouring P", "isotope": "17O", "quadrupole_coupling_size_MHz": 5.07, "highest_NQR_line_MHz": 1.51}, "O3": {"Vzz_1e21_V_per_m2": -12.2, "asymmetry": 0.96, "Vzz_axis": "at 89° to the line to its nearest atom, an H", "isotope": "17O", "quadrupole_coupling_size_MHz": 7.56, "highest_NQR_line_MHz": 2.01}, "O4": {"Vzz_1e21_V_per_m2": 12.0, "asymmetry": 1.0, "isotope": "17O", "quadrupole_coupling_size_MHz": 7.44, "highest_NQR_line_MHz": 1.97}, "O5": {"Vzz_1e21_V_per_m2": 8.08, "asymmetry": 0.1, "Vzz_axis": "towards a neighbouring P", "isotope": "17O", "quadrupole_coupling_size_MHz": 5.0, "highest_NQR_line_MHz": 1.5}, "O6": {"Vzz_1e21_V_per_m2": 10.3, "asymmetry": 0.85, "Vzz_axis": "at 40° to the line to its nearest atom, an H", "isotope": "17O", "quadrupole_coupling_size_MHz": 6.37, "highest_NQR_line_MHz": 1.73}, "O7": {"Vzz_1e21_V_per_m2": 8.18, "asymmetry": 0.16, "Vzz_axis": "towards a neighbouring P", "isotope": "17O", "quadrupole_coupling_size_MHz": 5.06, "highest_NQR_line_MHz": 1.51}, "O8": {"Vzz_1e21_V_per_m2": 10.9, "asymmetry": 0.93, "Vzz_axis": "at 35° to the line to its nearest atom, an H", "isotope": "17O", "quadrupole_coupling_size_MHz": 6.78, "highest_NQR_line_MHz": 1.81}, "O9": {"Vzz_1e21_V_per_m2": 10.8, "asymmetry": 0.96, "Vzz_axis": "at 36° to the line to its nearest atom, an H", "isotope": "17O", "quadrupole_coupling_size_MHz": 6.71, "highest_NQR_line_MHz": 1.79}, "O10": {"Vzz_1e21_V_per_m2": 8.78, "asymmetry": 0.37, "Vzz_axis": "towards a neighbouring P", "isotope": "17O", "quadrupole_coupling_size_MHz": 5.44, "highest_NQR_line_MHz": 1.59}, "O11": {"Vzz_1e21_V_per_m2": 8.19, "asymmetry": 0.15, "Vzz_axis": "towards a neighbouring P", "isotope": "17O", "quadrupole_coupling_size_MHz": 5.07, "highest_NQR_line_MHz": 1.51}, "O12": {"Vzz_1e21_V_per_m2": 8.14, "asymmetry": 0.13, "Vzz_axis": "towards a neighbouring P", "isotope": "17O", "quadrupole_coupling_size_MHz": 5.04, "highest_NQR_line_MHz": 1.51}, "O13": {"Vzz_1e21_V_per_m2": 10.6, "asymmetry": 0.8, "Vzz_axis": "at 40° to the line to its nearest atom, an H", "isotope": "17O", "quadrupole_coupling_size_MHz": 6.53, "highest_NQR_line_MHz": 1.79}, "O14": {"Vzz_1e21_V_per_m2": 11.3, "asymmetry": 0.99, "isotope": "17O", "quadrupole_coupling_size_MHz": 7.01, "highest_NQR_line_MHz": 1.86}, "O15": {"Vzz_1e21_V_per_m2": 11.0, "asymmetry": 0.92, "Vzz_axis": "at 35° to the line to its nearest atom, an H", "isotope": "17O", "quadrupole_coupling_size_MHz": 6.81, "highest_NQR_line_MHz": 1.82}, "O16": {"Vzz_1e21_V_per_m2": 8.15, "asymmetry": 0.18, "Vzz_axis": "towards a neighbouring P", "isotope": "17O", "quadrupole_coupling_size_MHz": 5.04, "highest_NQR_line_MHz": 1.5}}}, "ground_state": {"method": "r²SCAN+rVV10", "program": "dft", "energy_above_hull_meV_per_atom": 0, "magnetic_order": "none"}, "notes_on_the_results": {"notes": ["By Löwdin's projections, O14's p orbital along the axis of Vzz holds 1.47 electrons, and the two across it 1.79 each on average; O3's p orbital along the axis of Vzz holds 1.88 electrons, and the two across it 1.58 each on average; O4's p orbital along the axis of Vzz holds 1.46 electrons, and the two across it 1.79 each on average. These counts move charge from anions to cations, so they compare only between sites with like neighbours, and to about 0.03 electron. In our tests such counts followed large changes of a gradient, but not always those of about 10%.", "Where the asymmetry is near 1, Vzz's sign and axis say little."]}, "run_times": {"this_property": ["r²SCAN+rVV10 single point with electric field gradients (30 atoms, 128 k-points): 38 s on 16 vCPUs (Intel Xeon).", "r²SCAN+rVV10 single point (30 atoms, 128 k-points): 25 s on 16 vCPUs (AMD EPYC).", "Together these used 17 vCPU-minutes."]}}